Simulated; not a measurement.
{"formula": "BaGdNiFeO5", "space_group": "P4mm", "property": "refractive index and optical absorption", "method": {"name": "r²SCAN+U by independent particles, moved to HSE06's gap, without excitons, local fields, phonons or spin–orbit coupling", "program": "dft", "known_error": "We have no test on magnets, and in our tests on 54 other crystals with direct gaps over 1.2 eV, it missed the refractive index measured below the gap by 3% on average."}, "notes": ["In a magnet one shift for all transitions is crude, and those within an ion's own shell, which colour many such crystals, are missing. r²SCAN+U misplaces the f levels of Gd, so the transitions from or to them are unreliable.", "The onsets share the error of HSE06's gap. In our tests on 44 magnetic insulators of 3d metals, HSE06 missed the measured gap, mostly an edge of absorption, by 0.7 eV on average, and was usually too wide.", "The remaining notes are on the crystal's structure and ground state.", "In our tests on oxides, the gap in r²SCAN with a U missed measured ones by 0.5 eV on average, and was about as often too wide as too narrow.", "r²SCAN+U can choose the wrong magnetic order, or give one to a crystal that really has none."], "caution": "Some of these results are doubtful; see the notes after them.", "values": {"refractive_index_at_long_wavelengths": 2.15, "electronic_permittivity": 4.64, "refractive_index_at_589_nm": 2.24, "refractive_index_at_589_nm_by_polarisation": {"across c": 2.24, "along c": 2.23}, "birefringence_at_long_wavelengths": 0.007, "birefringence_at_589_nm": 0.008, "abbe_number": null, "onset_of_direct_absorption_at_1_per_μm_eV": 2.79, "onset_above_band_gap_eV": 0.6, "onset_of_direct_absorption_at_10_per_μm_eV": 4.02, "direct_absorption_at_589_nm_per_μm": 0, "efficiency_of_an_ideal_solar_cell_0.5_μm_thick_by_direct_absorption_percent": 4.4}, "structure": {"cell": {"a": 3.928, "c": 7.548}, "sites": [["Ba", "1a", 0, 0, 0], ["Gd", "1a", 0, 0, 0.47], ["Ni", "1b", 0.5, 0.5, 0.2398], ["Fe", "1b", 0.5, 0.5, 0.7266], ["O", "1b", 0.5, 0.5, 0.9727], ["O", "2c", 0.5, 0, 0.2875], ["O", "2c", 0.5, 0, 0.6693]], "relaxed_in": "r²SCAN+U (U = 2.4 eV on Ni and 2.5 eV on Fe)", "starting_structure": "a calculated one from the Open Quantum Materials Database"}, "ground_state": {"method": "r²SCAN+U", "program": "dft", "energy_above_hull_meV_per_atom": 33, "magnetic_order": "antiferromagnetic"}, "notes_on_the_results": {"notes": ["Every transition is moved up by 0.98 eV, which makes the least direct gap 2.72 eV, as in HSE06. The band gap in HSE06 is 2.19 eV, and without phonons nothing is absorbed between the two.", "The transition across r²SCAN+U's least direct gap is weak: its Kane energy 2|p|²/m is 0.05 eV, as a mean over polarisations (0.07 across c and 0.00 along c). No transition at that point up to 3.0 eV higher has a mean Kane energy of 1 eV.", "Some polarisation reaches 1 per μm at 2.75 eV, and at 3.15 eV all of them do, a spread of 0.40 eV. By axis, it is first reached at 2.75 eV across c and 3.15 eV along c. In between, the strongest absorption falls back to 1.3 per μm, at 2.98 eV.", "Up to 10 eV, the mean ε₂, smoothed by 0.1 eV, has a peak of 4.3 at 4.8 eV.", "The mean index rises by 0.0758 from 656 to 486 nm, for an Abbe number of 16.3, which doesn't count, since the crystal absorbs at or near those wavelengths.", "Sunlight (AM1.5G) offers 10.8 mA/cm² above the band gap of 2.19 eV, of which a film 500 nm thick on a mirror, with no reflection at its front, absorbs 2.6 by direct transitions. With only the radiative loss of a perfect absorber with that gap, a film's efficiency would be 4.4%. With so indirect a gap a real film also absorbs with a phonon's help, as silicon does, and could be far more efficient.", "The order of its spins splits polarisations that the given structure makes alike, so the spread of the onsets is unsure, and the birefringence may owe something to that order."]}, "run_times": {"this_property": ["HSE06 single point with band energies (18 atoms, 36 k-points, bands at 7 k-points, spin-polarised): 60 s on 16 vCPUs (Intel Xeon).", "r²SCAN+U single point with independent-particle optics (18 atoms, 200 k-points, 100-point k-mesh for the optics, 198 bands, k·p interpolation between the k-points, spin-polarised): 2.1 min on 16 vCPUs (Intel Xeon).", "r²SCAN+U single point with independent-particle optics (18 atoms, 200 k-points, 1 k-point for the optics, 80 empty bands, spin-polarised): 1.8 min on 16 vCPUs (Intel Xeon).", "Together these used 78 vCPU-minutes."]}}